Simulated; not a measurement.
{"formula": "TaNbMoFe", "space_group": "F-43m", "property": "magnetic ground state among collinear orders", "method": {"name": "r²SCAN", "program": "dft", "known_error": "On metals of V to Ni other than oxides and halides in our tests, it told rightly whether a magnet has a net moment or is an antiferromagnet in 82 of 96, made strong magnets' net moments 14% too large on average, and gave moments to 13 of 22 that have no magnetic order. Its competing phases and elements may have used any of our builds. Put on one zero, their energies agreed within 0.13 meV per atom in nine of ten, but about one magnetic run in fifty ended in another state."}, "notes": ["The moments are spins alone, and a site's is that within a sphere whose radius is about 0.4 of its atom's shortest bond.", "The values with spin–orbit coupling rest on a further run, with no atom moved and the spins started along c. All the others leave it out.", "r²SCAN puts the magnetic metals Cr, Fe and Co too low in energy beside many of their compounds, so one that has been made can seem unstable, most of all where that element is among its competing phases.", "Plain r²SCAN's moments in the antiferromagnetic metals that we tested were about right where the measured ones are large, but 1 to 2 μB too high where those are about 2 μB or less. Plain r²SCAN also gives moments, small or large, to many metals that have no magnetic order."], "caution": "Some of these results are doubtful; see the notes after them.", "structure": {"cell": {"a": 6.289}, "sites": [["Ta", "4a", 0, 0, 0], ["Nb", "4b", 0.5, 0.5, 0.5], ["Mo", "4c", 0.25, 0.25, 0.25], ["Fe", "4d", 0.75, 0.75, 0.75]], "relaxed_in": "r²SCAN", "starting_structure": "a calculated one from the Alexandria database"}, "values": {"magnetic_order": "antiferromagnetic", "kind_of_order_is_decided_in_this_method": true, "net_moment_μB_per_formula_unit": 0.0, "site_moments_μB": {"Mo": [0.07, -0.07], "Fe": [1.62, -1.62]}, "with_spin_orbit": {"sizes_of_spin_moments_μB": {"Fe": 1.61}}, "without_it_on_the_same_k_points": {"sizes_of_spin_moments_μB": {"Fe": 1.61}}, "list_of_orders": [{"order": "the ground state's order (spins opposed in 2/3 of the Fe–Fe pairs at 4.46 Å and none at 6.31 Å)", "energy_meV_per_magnetic_atom": -40}, {"order": "spins opposed in 2/3 of the Fe–Fe pairs at 4.46 Å and 1/3 at 6.31 Å", "energy_meV_per_magnetic_atom": -17.5}, {"order": "parallel spins (2.1 μB on Fe)", "energy_meV_per_magnetic_atom": 0}, {"order": "spins opposed in half of the Fe–Fe pairs at 4.46 Å and all at 6.31 Å (1.2 μB on Fe)", "energy_meV_per_magnetic_atom": 62}]}, "ground_state": {"method": "r²SCAN", "program": "dft", "energy_above_hull_meV_per_atom": 79}, "notes_on_the_results": {"notes": ["By their coarse meshes of k-points, the list's energies can be several meV off.", "Spins are opposed in 2/3 of the Fe–Fe pairs at 4.45 Å and in none at 6.29 Å. The spins form alternating (100) layers, 3.1 Å apart.", "This is the lowest state found from nine collinear starts. The list's distances and energies, per Fe, are from rougher runs with fewer k-points, on the structure relaxed from parallel spins. With the two compared states relaxed and with the full k-points, this state lies 39 meV per Fe below parallel spins. The list leaves out further states, from +70 up."]}}